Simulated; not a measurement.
{"formula": "SrCu4Ag", "space_group": "Cmmm", "property": "optical response and colour of a metal", "method": {"name": "r²SCAN", "program": "dft", "known_error": "In our tests on 21 metals, its reflectance near 633 nm missed the measured one by 4 percentage points in the median, but by 19 to 28 in copper, TiN and AuAl₂, and in an earlier test by 38 in VN."}, "notes": ["The spectrum is that of independent particles, without local fields or spin–orbit coupling. The free electrons' damping isn't calculated, but taken as 0.1 eV. The transitions between bands are smeared by 0.1 eV, and their lifetimes, which would smooth peaks and dips, are left out.", "A reflectance is a flat surface's at normal incidence, and the colour is that of its mirror reflection in daylight. They and ε are means over polarisations. The film is free-standing and has that mean ε, and the sunlight is AM1.5G. The sphere is far smaller than the wavelength, and a value for a range is a mean over photon energy.", "r²SCAN puts the filled d bands of Cu too high, so any transitions from them begin too low, in a true metal by some tenths of an eV.", "The lowest plasmon is taken as the first energy at which ε₁ rises through zero with an ε₂ under 2, or under 5 if that zero is sharp. The strongest peak of energy loss can lie far higher."], "values": {"unscreened_plasma_energy_of_free_electrons_eV": 5.96, "least_unscreened_plasma_energy_over_polarisations_eV": 4.79, "polarisation_of_plasmon_and_onset": "along c", "lowest_plasmon_eV": 7.14, "interband_onset_eV": null, "reflectance_percent": {"450 nm": 55, "550 nm": 61, "633 nm": 70, "650 nm": 71}, "permittivity_at_633_nm": {"ε1": -9.8, "ε2": 9.1}, "interband_ε2": {"0.5 eV": 71, "0.75 eV": 27, "1 eV": 19, "1.25 eV": 19, "1.5 eV": 12, "2 eV": 8.4, "3 eV": 6.3, "5 eV": 3.8}, "plasmonic_quality_−ε1/ε2_at_633_nm": 1.1, "colour_CIELAB": {"L*": 83, "a*": 4, "b*": 7, "C*": 8}, "sunlight_absorbed_by_an_opaque_piece_percent": 29, "daylight_through_a_10_nm_film_percent": 42, "width_of_hyperbolic_range_eV": 0.0, "absorption_of_a_small_sphere_in_water_um2_per_um3": {"400 to 700 nm": 30, "700 to 1350 nm": 3.9}, "mean_interband_ε2_from_800_to_2500_nm": 25}, "structure": {"cell": {"a": 5.076, "b": 9.696, "c": 4.094}, "sites": [["Sr", "2a", 0, 0, 0], ["Cu", "4f", 0.25, 0.25, 0.5], ["Cu", "4i", 0, 0.3092, 0], ["Ag", "2c", 0.5, 0, 0.5]], "relaxed_in": "r²SCAN", "starting_structure": "a calculated one from the Materials Project"}, "ground_state": {"method": "r²SCAN", "program": "dft", "energy_above_hull_meV_per_atom": 33, "magnetic_order": "none"}, "notes_on_the_results": {"notes": ["The free electrons' plasma energy is 5.96 eV (5.5 along a, 4.8 along b and 7.3 along c). The plasmon is given for light polarised along c, where the crystal conducts best. With the transitions between bands, the lowest plasmon lies at 7.14 eV, where that polarisation's ε₁ rises through zero and ε₂, with the free electrons' part, is 1.9. By axis, the lowest plasmons are: none under 8 eV along a, none under 8 eV along b and 7.14 eV along c.", "For light polarised along c, the ε₂ of the transitions between bands is already over 1 at 0.3 eV, the lowest energy that is looked at, so no onset is given. A clear window, in which it stays under 1 just above the plasmon, is looked for only where the plasmon lies under 5 eV.", "At 633 nm, by axis, ε is −9.4 + 8.9i along a, −7.6 + 13i along b and −12 + 5.8i along c. Depending on the polarisation, it reflects 68% along a, 61% along b and 80% along c, a contrast of 19 points.", "The absorption of a small sphere of it in water has no strong, clear peak between 0.5 and 5 eV, but rises to 97 μm² per μm³ by 5 eV. The sphere's plasmon needs ε₁ near −3.5 and a small ε₂.", "From 7.14 eV to 8 eV, the highest that is looked at, ε₁ is negative for one polarisation and positive for another. But to count as hyperbolic it has to be larger in size than ε₂ in both, and no such range is 0.05 eV wide. Within that stretch it comes nearest at 7.99 eV, where ε is −0.43 + 1.8i along a, −0.32 + 2.5i along b and 0.40 + 1.7i along c."]}, "run_times": {"this_property": ["r²SCAN single point with independent-particle optics (6 atoms, 576 k-points, 288-point k-mesh for the optics, 90 bands, k·p interpolation between the k-points): 72 s on 4 vCPUs (Intel Xeon Platinum 8488C)."]}}